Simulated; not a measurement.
{"step": "Al(acac)(CH3)* → Al(acac)* + CH3*", "abbreviations": {"acac": "acetylacetonate, C5H7O2"}, "face": "Ru(10-11)", "about": "Part of a network of reactions for the thermal atomic layer deposition of Ru on itself. The slab was cut from the crystal at rev-vdW-DF2's lattice (a = 2.711, c = 4.276 Å), and is 6.5 Å thick, with its lowest 50% of atoms held. In rev-vdW-DF2 its surface energy is 10% above that of the lowest face that was tried, (0001). In rev-vdW-DF2's tests of this slab with Cl, CO and an adatom, a finer k-mesh than the energies' moved an energy of adsorption by up to 0.02 eV (1.0%), a wider cell (where the site was the same) by 0.008 eV (0.4%), and more held layers by 0.09 eV (4.8%), where the percentages are of those energies' mean size.", "method": "Plane-wave PAW DFT in our DFT code. rev-vdW-DF2 made the structures and vibrations, from starts that learned potentials proposed, and r²SCAN+rVV10, optB88-vdW and RPBE are single points on those structures. optB88-vdW is close kin to rev-vdW-DF2, so their agreement shows little, and RPBE has no dispersion, so it binds large fragments too weakly. A star marks what is adsorbed. Each fragment is alone in its cell on a clean face, where a film that grows is crowded and rough. Energies are electronic, with no zero-point energy unless they say so. The slab is Ru56, with its lowest 28 atoms held, in a cell of 0.93 nm² by 25 Å, with a dipole correction. Its k-mesh is 2×2 shifted for structures and 3×3 for energies, which are extrapolated from a Gaussian smearing of 0.2 eV. Each energy had a search for lower electronic states. rev-vdW-DF2's also tested for a magnet, and the other methods have spin only where it found one. Wavenumbers are with the slab held still, so by the reduced mass the stretch of a bond to one of its atoms is too low, by up to about half where that atom is much the lighter. Reactants and products are each at their lowest found, and apart, from runs that aren't among those timed here. Atoms count as bonded within 1.22 times the sum of their covalent radii plus 0.1 Å, and hollows of different stacking aren't told apart.", "search": "The learned potential PET-MAD began 18 scans and 40 guesses with the bonds half made, and refined the lowest, which it also tried at 24 other places. Another learned potential climbed from 32 copies of the lowest tops. DFT tried 4 of the lowest paths, and a lower one may exist. Moves between sites and conformers are taken to be faster than the step. One calculator jumped between all these structures, which is the likely cause of any warning on its trajectory's energy.", "known_errors": ["Against 15 barriers of small molecules on Ru, Rh, Ir and NiAl, derived from measurements (three are those of functionals that match molecular beams, one of them RPBE), the mean absolute error was 0.41 eV (46% of the mean size) in rev-vdW-DF2, 0.50 (55%) in r²SCAN+rVV10, 0.35 (39%) in optB88-vdW and 0.16 (18%) in RPBE. On average rev-vdW-DF2 put the 7 from the gas 0.56 eV (77%) too low, the 5 splittings on the surface 0.29 eV (31%) too low and the 3 recombinations 0.28 eV (22%) too high. In rev-vdW-DF2, 29 differences between them of over 0.2 eV (0.87 on average) were 58% off, and 86% had the right sign. So rev-vdW-DF2 missed our pass mark (0.2 eV and 25%, with differences under 50% off and 85% right in sign). RPBE met it. Trends between faces are barely tested. No measured case had a halogen, a precursor or a large ligand, or was on Mo or a silicide.", "In all 26 whole reactions that were checked against tabulated enthalpies (of metal halides, carbonyls and RuO₄), all four methods put the way from the gaseous precursor to the film too far uphill, by a mean 1.6 to 1.9 eV a molecule (47% to 57% of the mean size). Their spread doesn't show this error, and how it's shared among the steps is unknown.", "A random 162 steps were searched again on PET-MAD alone, about three times as hard and from another seed. In rev-vdW-DF2 its top was over 0.1 eV lower (about 14% of a typical barrier) in 24, and that much higher in 11. Only 10 of the lower ones were converged saddles that lead to the products, and those were at most 0.5 eV lower.", "As a test of the program alone, VASP made r²SCAN+rVV10 single points on the same structures for 1099 steps of smaller fragments without spin. Its barriers differed from our DFT code's by a mean 0.004 eV (0.6% of their mean size), and by at most 0.03."], "outcome": "The top is a saddle that was converged on DFT's forces, with a negative curvature along its mode. DFT relaxations from its two sides gave the structures before and after it. Those could stop at 0.05 eV/Å, so either may be a shelf and no true minimum.", "top_above_the_reactants_eV": {"rev-vdW-DF2": 0.83, "r²SCAN+rVV10": 0.89, "optB88-vdW": 0.87, "RPBE": 0.88, "range": "0.06 eV, 7% of their mean size (0.06 eV without RPBE)"}, "reaction_energy_eV": {"rev-vdW-DF2": -0.05, "r²SCAN+rVV10": -0.11, "optB88-vdW": 0.13, "RPBE": 0.36, "range": "0.47 eV, 289% of their mean size (0.24 eV without RPBE)", "signs": "differ"}, "rates": {"about": "By transition-state theory, at kT/h over the highest in free energy of the top and the two sides, with no tunnelling, diffusion or count of equivalent paths. Where two fragments meet, a constant is per site, and is to be multiplied by both coverages. The adsorbate's atoms vibrate harmonically on a rigid slab, with imaginary modes and those under 50 cm⁻¹ raised to that, which understates the entropy of what is loosely bound.", "°C": [200, 300, 400], "forward": {"rev-vdW-DF2_zero_point_change_to_the_top_eV": -0.03, "rev-vdW-DF2_prefactor_over_the_top_at_300_°C_per_s": "6.3e+12", "log10_rate_constant_per_s": {"rev-vdW-DF2": [4.3, 5.8, 6.9], "r²SCAN+rVV10": [3.6, 5.3, 6.4], "optB88-vdW": [3.8, 5.4, 6.6], "RPBE": [3.8, 5.4, 6.5], "range": [0.7, 0.5, 0.5], "range_without_RPBE": [0.7, 0.5, 0.5]}}, "backward": {"rev-vdW-DF2_zero_point_change_to_the_top_eV": 0.03, "rev-vdW-DF2_prefactor_over_the_top_at_300_°C_per_s": "7.2e+13", "log10_rate_constant_per_s": {"rev-vdW-DF2": [4.1, 5.8, 7.1], "r²SCAN+rVV10": [2.9, 4.8, 6.2], "optB88-vdW": [5.6, 7.0, 8.1], "RPBE": [7.9, 9.0, 9.8], "range": [5.0, 4.2, 3.6], "range_without_RPBE": [2.7, 2.2, 1.9]}}}, "in_rev-vdW-DF2": {"apart": {"Al(acac)(CH3)*": "Al to 3 Ru; C to 1 Ru (×2); O to 1 Ru (×2); C to 2 Ru", "Al(acac)*": "Al to 3 Ru; C to 1 Ru (×2); O to 1 Ru (×2); C to 2 Ru", "CH3*": "C to 3 Ru"}, "along_the_path": {"before": {"eV_against_the_top_on_the_structures_mesh": -0.34, "parting_Al1–C2_Å": 1.99, "bonded": "Al to 3 Ru; C to 1 Ru (×2); O to 1 Ru"}, "top": {"eV_against_the_top_on_the_structures_mesh": 0.0, "parting_Al1–C2_Å": 2.66, "bonded": "Al to 4 Ru; C to 1 Ru (×3); O to 1 Ru"}, "after": {"eV_against_the_top_on_the_structures_mesh": -0.34, "parting_Al1–C2_Å": 3.23, "bonded": "Al to 4 Ru; C to 2 Ru; H to 1 Ru; C to 1 Ru (×2); O to 1 Ru"}}, "at_the_top": {"bonds_to_the_slab_Å": {"Al1–Ru(s)": [2.56, 2.57, 2.58, 2.8], "C2–Ru(s)": [2.18], "C10–Ru(s)": [2.23], "O11–Ru(s)": [2.11], "C12–Ru(s)": [2.29]}, "own_bonds_Å": {"C6–C10": 1.52, "Al1–O11": 1.9, "C10–O11": 1.43, "C10–C12": 1.49, "C12–C14": 1.42, "C14–C15": 1.5, "Al1–O19": 1.82, "C14–O19": 1.32}, "bader_charge_e": 0.24, "bader_charges_e": {"Al1": 2.02, "C2": -0.29, "C6": 0.02, "C10": 0.34, "O11": -1.19, "C12": -0.14, "C14": 0.67, "C15": 0.02, "O19": -1.31}, "work_function_eV": {"clean": 5.2, "with_it": 4.21}, "d_band_centre_of_the_bonded_atoms_when_clean_eV": -1.38, "largest_move_of_a_slab_atom_Å": 0.19, "wavenumbers_cm-1": "133i 69 72 93 113 120 146 151 164 178 232 243 266 267 323 351 394 408 418 449 504 546 608 618 670 678 780 801 882 936 983 987 1003 1039 1149 1181 1185 1333 1336 1352 1367 1372 1396 1401 1413 1415 1447 2846 2882 2888 2901 2965 2974 2986 3012 3038 3045", "structure_Å": "Al1 0.00 0.00 1.63; C2 -1.82 1.82 2.30; H3 -1.22 1.35 3.11; H4 -2.88 1.65 2.55; H5 -1.60 2.90 2.39; C6 2.50 -2.99 3.03; H7 3.57 -3.25 3.11; H8 1.94 -3.90 2.76; H9 2.15 -2.63 4.01; C10 2.28 -1.90 1.99; O11 0.89 -1.67 1.80; C12 3.01 -0.63 2.25; H13 4.07 -0.75 2.52; C14 2.41 0.54 2.77; C15 3.25 1.66 3.31; H16 2.99 2.61 2.81; H17 3.01 1.79 4.38; H18 4.33 1.47 3.19; O19 1.12 0.76 2.86; Ru(s) 0.96 1.34 -0.32; Ru(s) 0.91 -1.44 -0.30; Ru(s) -1.77 -1.44 0.01; Ru(s) -1.68 1.30 0.18; Ru(s) 3.16 -2.72 0.11; Ru(s) 3.23 -0.01 0.06"}}, "run_times": ["a search for a fragment's poses with the learned potential PET-MAD (75 atoms): 839 s on 16 vCPUs (Intel Xeon).", "a search for a step's saddles with the learned potential PET-MAD (75 atoms): 821 s on 16 vCPUs (AMD EPYC).", "rev-vdW-DF2 search for a saddle and its ends in our DFT code, with the learned potential PET-MAD choosing the steps, 2 runs (75 atoms): 347 to 2,018 s each on 16 vCPUs (AMD EPYC, Intel Xeon).", "rev-vdW-DF2 relaxation of a slab in our DFT code (56 atoms): 27 s on 16 vCPUs (AMD EPYC).", "rev-vdW-DF2 single point on a slab in our DFT code, with a search for lower electronic states, 3 runs (56 to 75 atoms): 19 to 466 s each on 16 vCPUs (AMD EPYC).", "r²SCAN+rVV10 single point on a slab in our DFT code, with a search for lower electronic states, 2 runs (56 to 75 atoms): 107 to 220 s each on 16 vCPUs (AMD EPYC, Intel Xeon).", "optB88-vdW single point on a slab in our DFT code, with a search for lower electronic states, 2 runs (56 to 75 atoms): 68 to 87 s each on 16 vCPUs (AMD EPYC, Intel Xeon).", "RPBE single point on a slab in our DFT code, with a search for lower electronic states, 2 runs (56 to 75 atoms): 29 to 140 s each on 16 vCPUs (AMD EPYC, Intel Xeon).", "searches for saddles and their ends with a learned potential, and not DFT (75 atoms): 30 s on one shared H100.", "rev-vdW-DF2 force constants of an adsorbate by finite differences in our DFT code, 4 runs (75 atoms): 424 to 1,160 s each on 16 vCPUs (AMD EPYC, Intel Xeon)."]}